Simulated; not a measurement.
{"formula": "VFeCo", "space_group": "I4mm", "property": "Bader charges", "method": {"name": "r²SCAN, with Bader's analysis of the density", "program": "our DFT code", "known_error": "In our tests on over 100 crystals, our DFT code's and VASP's mean charges of an element differed by 0.01 e in the median, and by about 0.3 e at most, in perchlorates, where our DFT code's match a calculation with all the electrons."}, "notes": ["A Bader charge is not an oxidation state: in a salt it's usually smaller, and in an alloy it also counts how the atoms share the space.", "Our own script averages the atoms' charges, and gives any maximum of the density on a bond between two like atoms of a non-metal or metalloid to those atoms.", "Electrons between the atoms, as in an electride, count as an atom's unless the density has a maximum there.", "The remaining notes are on the crystal's structure and ground state.", "r²SCAN puts the magnetic metals Cr, Fe and Co too low in energy beside many of their compounds, so one that has been made can seem unstable, most of all where that element is among its competing phases.", "r²SCAN can give a metal moments that are too large, or that the real one lacks, and can choose the wrong order."], "structure": {"cell": {"a": 2.926, "c": 8.419}, "sites": [["V", "2a", 0, 0, 0], ["Fe", "2a", 0, 0, 0.3328], ["Co", "2a", 0, 0, 0.6697]], "relaxed_in": "r²SCAN", "starting_structure": "a calculated one from the Alexandria database"}, "values": {"mean_charges_e": {"V": 0.91, "Fe": -0.3, "Co": -0.61}, "mean_basin_volumes_Å3": {"V": 10.1, "Fe": 12.7, "Co": 13.3}}, "ground_state": {"method": "r²SCAN", "program": "our DFT code", "energy_above_hull_meV_per_atom": 83, "magnetic_order": "ferrimagnetic"}, "run_times": {"this_property": ["Our DFT code, r²SCAN single point with Bader charges (3 atoms, 6,400 k-points, spin-polarised): 2.2 min on 4 vCPUs (Intel Xeon)."]}}